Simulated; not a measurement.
{"formula": "LaIr2Al9", "space_group": "I4_1/amd", "property": "relaxed structure and formation energy", "method": {"name": "r²SCAN", "program": "dft", "known_error": "On alloys and other crystals with few anions or none in our tests, it missed measured formation enthalpies by 0.05 eV per atom and volumes by 1.5% on average. Its competing phases and elements may have used any of our builds. Put on one zero, their energies agreed within 0.13 meV per atom in nine of ten, but about one magnetic run in fifty ended in another state."}, "notes": ["A learned potential took the relaxation's first steps, and DFT finished it. No distortion of lower symmetry was looked for, except any that an order of spins or orbitals brings, so the crystal may be unstable against one.", "The values with spin–orbit coupling rest on a further run, with no atom moved. All the others leave it out.", "The hull is built from a list of measured and predicted phases of these elements, in the same method. Most of those were relaxed by a learned potential and then loosely by DFT, which in a few left the potential's cell as it was.", "In our tests the cohesive energies of 22 transition metals missed by 0.4 eV per atom on average, and a compound carries its elements' errors in proportion.", "The states at the Fermi level are averaged over about 0.1 eV.", "A label such as Al1 counts that element's sites, in the structure's order.", "The formation energy is relative to double hcp La, fcc Ir and fcc Al.", "Our list of phases has no other structure of this formula, so none was compared."], "values": {"formation_energy_eV_per_atom": -0.643, "energy_above_hull_meV_per_atom": 20, "cohesive_energy_eV_per_atom": 4.85, "band_gap_eV": 0.0, "states_at_fermi_level_per_eV_per_atom": 0.38, "unenhanced_sommerfeld_coefficient_mJ_per_K2_per_mol_of_atoms": 0.89, "density_g_per_cm3": 6.35, "volume_Å3_per_atom": 16.7, "magnetic_order": "none", "formation_energy_with_spin_orbit_eV_per_atom": -0.637, "band_gap_with_spin_orbit_eV": 0.0, "states_at_fermi_level_with_spin_orbit_per_eV_per_atom": 0.38, "dimensions_of_bonding": 3, "is_polar": false, "nearest_neighbours_Å": {"Ir–Al": 2.59, "La–Al": 3.34}, "neighbours": {"La": "18 Al (8 at 3.34, 8 at 3.48 and 2 at 3.50 Å) and 4 Ir at 3.75 Å", "Ir": "10 Al (4 at 2.59, 4 at 2.61 and 2 at 2.81 Å) and 2 La at 3.75 Å", "Al1": "4 Ir at 2.81 Å, 8 Al at 2.85 Å and 2 La at 3.50 Å", "Al2": "2 Ir at 2.59 and 2.61 Å, 8 Al at 2.62 to 2.89 Å and 2 La at 3.34 and 3.48 Å"}, "lowest_mixture_of_other_formulas": [{"formula": "LaIr2Al10", "space_group": "Cmcm", "share_of_atoms": 0.812, "formation_energy_eV_per_atom": -0.619, "structure_is_by_analogy": true}, {"formula": "La2Ir3Al9", "space_group": "Cmcm", "share_of_atoms": 0.146, "formation_energy_eV_per_atom": -0.887, "structure_is_from": "the Materials Project"}, {"formula": "IrAl3", "space_group": "P6_3/mmc", "share_of_atoms": 0.042, "formation_energy_eV_per_atom": -0.742, "structure_is_from": "the Materials Project"}], "energy_above_that_mixture_meV_per_atom": 20}, "structure": {"origin_choice": 2, "cell": {"a": 10.696, "c": 7.009}, "sites": [["La", "4a", 0, 0.75, 0.125], ["Ir", "8d", 0, 0, 0.5], ["Al", "4b", 0, 0.25, 0.375], ["Al", "32i", 0.1227, 0.0483, 0.1872]], "relaxed_in": "r²SCAN", "before_relaxation": {"source": "a calculated one from the Alexandria database", "space_group": "I4_1/amd", "origin_choice": 2, "cell": {"a": 10.717, "c": 7.098}, "sites": [["La", "4a", 0, 0.75, 0.125], ["Ir", "8d", 0, 0, 0.5], ["Al", "4b", 0, 0.25, 0.375], ["Al", "32i", 0.1224, 0.0477, 0.1863]]}}, "notes_on_the_results": {"notes": ["The relaxed crystal is itself among the listed phases, one from Alexandria.", "No moments survive from a start with parallel spins."]}, "run_times": {"relaxation_and_ground_state": ["The learned potential PET-MAD, first guess at the structure, which DFT may not use (24 atoms): 9 s on 4 vCPUs (Intel Xeon).", "r²SCAN single point, 2 runs (24 atoms): 11 s (96 k-points, light settings) and 37 s (32 k-points, spin-polarised) on 4 vCPUs (AMD EPYC).", "r²SCAN single point, 2 runs (24 atoms): 9 s (256 k-points) and 9 s (96 k-points, spin-polarised, light settings) on 16 vCPUs (AMD EPYC).", "r²SCAN relaxation (24 atoms, 96 k-points, 5 steps): 11 s on 16 vCPUs (AMD EPYC).", "r²SCAN single point with band energies (24 atoms, 108 k-points, bands at 81 k-points): 13 s on 16 vCPUs (AMD EPYC).", "r²SCAN single point with density of states (24 atoms, 45 k-points, 360-point k-mesh for the density of states): 12 s on 16 vCPUs (AMD EPYC).", "r²SCAN+SOC single point with density of states (24 atoms, 45 k-points, 360-point k-mesh for the density of states): 38 s on 16 vCPUs (AMD EPYC).", "Together these used 28 vCPU-minutes."]}}